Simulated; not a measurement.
{"title": "CH₂CH(CH₃)₂* → H* + CH₂C(CH₃)₂(g), at the two atoms of one dimer (Si–CH₂CH(CH₃)₂ and Si–H) on Si(001)-2×1", "sort": "β-hydride elimination", "process": "epitaxy on Si from the vapour, or its doping, pretreatment or contamination", "equation": "CH₂CH(CH₃)₂* → H* + CH₂C(CH₃)₂(g)", "surface": "Si(001)-2×1: rows of dimers, eight to a cell. It is clean but for the reacting site. The site is the two atoms of one dimer (Si and Si), of which the first bears CH₂CH(CH₃)₂ and the second H. In the equation, * marks a group on the surface.", "series": [{"series": "β-hydride elimination, as the reaction changes (crystal: Si; face: (001)-2×1; cover of the other sites: none; site: the two atoms of one dimer; other atom's group: H)", "what_changes": "the reaction", "here": "CH₂CH(CH₃)₂* → H* + CH₂C(CH₃)₂(g), at the two atoms of one dimer (Si–CH₂CH(CH₃)₂ and Si–H)"}, {"series": "β-hydride elimination, as the crystal changes (reaction: CH₂CH(CH₃)₂* → H* + CH₂C(CH₃)₂(g); face: (001)-2×1; cover of the other sites: none; site: the two atoms of one dimer; other atom's group: H)", "what_changes": "the crystal", "here": "Si, at the two atoms of one dimer (Si–CH₂CH(CH₃)₂ and Si–H)"}, {"series": "β-hydride elimination, as the cover of the other sites changes (reaction: CH₂CH(CH₃)₂* → H* + CH₂C(CH₃)₂(g); crystal: Si; face: (001)-2×1; other atom's group: H; at the two atoms of one dimer (Si–CH₂CH(CH₃)₂ and Si–H))", "what_changes": "the cover of the other sites", "here": "none"}, {"series": "β-hydride elimination, as the top layers change (reaction: CH₂CH(CH₃)₂* → H* + CH₂C(CH₃)₂(g); crystal: Si; face: (001)-2×1; cover of the other sites: none; site: the two atoms of one dimer; other atom's group: H)", "what_changes": "the top layers", "here": "the crystal's own, at the two atoms of one dimer (Si–CH₂CH(CH₃)₂ and Si–H)"}], "method": {"slab": "The slab has 7 atomic layers, and was built at the bulk's r²SCAN+rVV10 lattice constants. Its lowest two layers are held, as is the underside's ending of H. The top's reconstruction and cover were chosen, and weren't tested against others. For this record DFT relaxed all but the 64 held atoms of the slab's 158 (Si₁₁₂C₄H₄₂), in a periodic cell of 15.37 by 15.37 Å at 90° (2.36 nm²) that is 27.5 Å high.", "dft": "Plane-wave PAW DFT in our DFT code, with a cutoff of 510 eV (around which the plane waves fade out), the single k-point (0.25, 0.25), Gaussian smearing of 0.02 eV and a dipole correction. Each gas is one molecule in a box, at the same cutoff. Structures were converged on r²SCAN+rVV10's own forces, to 0.03 eV/Å unless a doubt says otherwise, by our optimiser, in which a learned potential only chooses the next point. Each energy is then a single point with a search for lower electronic states, magnetic ones included. The values in HSE06-D3(BJ), rev-vdW-DF2 and RPBE are such single points on r²SCAN+rVV10's structures, and not those methods' own minima or saddles. RPBE has no dispersion term, so can put a state that dispersion binds, as it does a large adsorbed molecule, far too high.", "search": "Paths were searched with the potential PET-MAD (PET-MAD-S 1.6, learned from r²SCAN without spin), with D3(BJ) added. From 4 choices of reacting atoms it relaxed 108 poses with the bonds half made, tried to climb from 16 of them to saddles, and drove the bonds from 10 other starts, and found 8 paths, repeats included. The choices were of these sorts: the group's β H atom goes to the Si atom that bore the alkyl; the group's β H atom goes to a surface Si atom that is two bonds from its site; the group's β H atom goes to a surface Si atom that is three or more bonds from its site. 2 of the lowest paths were then tried in DFT. The record gives one that runs downhill from the gas if there is one, and otherwise the lowest, preferring those without side reactions. Each saddle has a negative curvature in DFT, and was followed down on both sides. A lower path, or another reaction altogether, may exist.", "zero_point_terms": "They are harmonic, from the vibrations of 14 atoms at and around the reacting bonds, with all the others held. Each is for r²SCAN+rVV10's own states, and needn't suit a method whose value is between others. None is given for a value whose free molecule isn't wholly among those atoms.", "warnings": "The optimiser's points go through the program's interface for dynamics, which can warn of a trajectory's energy whenever the search jumps to an unrelated structure. A real change of electronic state at a given structure shows against its single point, and is then listed as a doubt."}, "known_errors": ["Too few measurements were found to check this sort of step. Against 2 barriers to ethylene's leaving from ethyl groups on Si(001), with and without Ge, with zero-point terms added and the lowest of our mechanisms for each, r²SCAN+rVV10 was off by 0.06 eV on average (3% of their mean size), and too high in 1. On the same structures the error was 0.17 eV (9%) in HSE06-D3(BJ), 0.16 eV (8%) in rev-vdW-DF2, 0.59 eV (31%) in RPBE. Both references rest on desorption peaks with an assumed prefactor, and are uncertain by about 15%.", "In 94 random steps of this kind, a second search with two to four times the tries found a path more than 0.1 eV lower, or one with no barrier, in 6, where barriers averaged 1.0 eV. Six slower ones hadn't ended, and neither search can find a mechanism that wasn't among its routes.", "On our structures, mostly of non-metals, VASP's single points repeated 133 of r²SCAN+rVV10's barriers to 0.008 eV on average (1% of their mean size), and 159 reaction energies to 0.012 eV (1%). A finer k-mesh moved such values by under 0.01 eV on average (under 1%), and by 0.17 eV at most.", "Energies are electronic ones, extrapolated to no smearing, with no zero-point, thermal or entropy terms and no spin–orbit coupling. They hold for this slab and coverage, and the slab's size wasn't varied for this case."], "doubts": ["Some of these results are doubtful; see the notes after them."], "reacting_bonds": {"site_and_mechanism": "the group's β H atom goes to a surface Si atom that is two bonds from its site", "bonds_to_form": ["H156–Si7"], "bonds_to_break": ["C147–H156"], "bonds_free_to_break_or_stay": ["Si11–C147", "Si11–C146"]}, "outcome": "One saddle was found on the path. The path's largest rise is from the surface before the step to the products apart.", "values": [{"quantity": "barrier", "definition": "The energy of the saddle less that of the surface before the step. The path itself starts 0.08 eV above the latter, and no barrier between those two was calculated.", "eV": {"r²SCAN+rVV10": 1.25, "HSE06-D3(BJ)": 1.46, "rev-vdW-DF2": 1.23, "RPBE": 1.25}, "agreement": "The slab's 3 methods with dispersion span 0.23 eV, or 18% of r²SCAN+rVV10's value.", "zero_point_term_to_add_eV": {"r²SCAN+rVV10": -0.17}}, {"quantity": "reverse barrier", "definition": "The energy of the saddle less that of the path's end.", "eV": {"r²SCAN+rVV10": 0.45, "HSE06-D3(BJ)": 0.52, "rev-vdW-DF2": 0.42, "RPBE": 0.35}, "agreement": "The slab's 3 methods with dispersion span 0.10 eV, or 22% of r²SCAN+rVV10's value.", "zero_point_term_to_add_eV": {"r²SCAN+rVV10": -0.06}}, {"quantity": "largest rise", "definition": "Each method's own largest rise from one state to a later one, between the reactants and the products, among the states that it calculated. In r²SCAN+rVV10 it's from the surface before the step to the products apart.", "eV": {"r²SCAN+rVV10": 1.7, "HSE06-D3(BJ)": 1.91, "rev-vdW-DF2": 1.82, "RPBE": 1.25}, "agreement": "The slab's 3 methods with dispersion span 0.21 eV, or 12% of r²SCAN+rVV10's value."}, {"quantity": "reaction energy", "definition": "The energy of the products apart less that of the surface before the step. It's negative where the step releases energy. The surface after was relaxed from this path's end, and may not be in its lowest form.", "eV": {"r²SCAN+rVV10": 1.7, "HSE06-D3(BJ)": 1.91, "rev-vdW-DF2": 1.82, "RPBE": 1.03}, "agreement": "The slab's 3 methods with dispersion agree on the sign, and span 0.21 eV, or 12% of r²SCAN+rVV10's value. RPBE, without dispersion, has the same sign as r²SCAN+rVV10."}, {"quantity": "reaction energy to the lowest product found", "definition": "The same equation's energy, to the lowest product of a separate search over sites and conformers, which a learned potential proposed and DFT relaxed. No path to that product was calculated. This case's series take this value. Its route or site, before it relaxed: the group's β H atom goes to the Si atom that bore the alkyl. In it Si11 is bonded to H156, Si27, Si23 and Si12; H156 is bonded to Si11.", "eV": {"r²SCAN+rVV10": 1.55, "HSE06-D3(BJ)": 1.7, "rev-vdW-DF2": 1.45, "RPBE": 0.69}, "agreement": "The slab's 3 methods with dispersion agree on the sign, and span 0.25 eV, or 16% of r²SCAN+rVV10's value. RPBE, without dispersion, has the same sign as r²SCAN+rVV10."}, {"quantity": "reaction energy before anything leaves", "definition": "The energy of the path's end less that of the surface before the step.", "eV": {"r²SCAN+rVV10": 0.8, "HSE06-D3(BJ)": 0.95, "rev-vdW-DF2": 0.81, "RPBE": 0.9}, "agreement": "The slab's 3 methods with dispersion agree on the sign, and span 0.15 eV, or 19% of r²SCAN+rVV10's value. RPBE, without dispersion, has the same sign as r²SCAN+rVV10.", "zero_point_term_to_add_eV": {"r²SCAN+rVV10": -0.11}}, {"quantity": "desorption energy of what leaves", "definition": "The energy of the products apart less that of the path's end. It includes the surface's relaxation afterwards, and no barrier to it was searched for.", "eV": {"r²SCAN+rVV10": 0.9, "HSE06-D3(BJ)": 0.96, "rev-vdW-DF2": 1.0, "RPBE": 0.13}, "agreement": "The slab's 3 methods with dispersion agree on the sign, and span 0.10 eV, or 11% of r²SCAN+rVV10's value. RPBE, without dispersion, has the same sign as r²SCAN+rVV10."}], "rate_constants": {"about": "log₁₀ of rates in s⁻¹ over one saddle at one site, by harmonic transition-state theory. Each takes its method's energies, and r²SCAN+rVV10's quantum vibrations of the atoms that the zero-point terms cover, with those under 50 cm⁻¹ raised to that. The spread is that of the methods with dispersion. It isn't the whole error, since tunnelling, other paths, anharmonic motion and the other atoms' entropy are left out. None is given where a barrier is too low for the theory, or from a molecule that the method binds by under 3kT. They haven't been checked against measurements, and aren't rates of growth or etching.", "tables": [{"of": "From the surface before the step over the saddle. The products lie above this saddle, so the whole step can be far slower.", "rates": [{"celsius": 400, "log10_per_second": {"r²SCAN+rVV10": 4.8, "HSE06-D3(BJ)": 3.2, "rev-vdW-DF2": 5.0, "RPBE": 4.9}, "spread_in_decades": 1.8}, {"celsius": 600, "log10_per_second": {"r²SCAN+rVV10": 6.8, "HSE06-D3(BJ)": 5.6, "rev-vdW-DF2": 6.9, "RPBE": 6.8}, "spread_in_decades": 1.3}, {"celsius": 800, "log10_per_second": {"r²SCAN+rVV10": 8.1, "HSE06-D3(BJ)": 7.1, "rev-vdW-DF2": 8.2, "RPBE": 8.1}, "spread_in_decades": 1.1}, {"celsius": 1000, "log10_per_second": {"r²SCAN+rVV10": 8.9, "HSE06-D3(BJ)": 8.1, "rev-vdW-DF2": 9.0, "RPBE": 8.9}, "spread_in_decades": 0.9}]}, {"of": "Backwards from the path's end over the saddle. The molecule can desorb instead, so this doesn't rank gases by how readily they react.", "rates": [{"celsius": 400, "log10_per_second": {"r²SCAN+rVV10": 9.9, "HSE06-D3(BJ)": 9.4, "rev-vdW-DF2": 10.1, "RPBE": null}, "spread_in_decades": 0.7}, {"celsius": 600, "log10_per_second": {"r²SCAN+rVV10": 10.6, "HSE06-D3(BJ)": 10.2, "rev-vdW-DF2": 10.8, "RPBE": null}, "spread_in_decades": 0.6}, {"celsius": 800, "log10_per_second": {"r²SCAN+rVV10": 11.1, "HSE06-D3(BJ)": 10.7, "rev-vdW-DF2": 11.2, "RPBE": null}, "spread_in_decades": 0.5}, {"celsius": 1000, "log10_per_second": {"r²SCAN+rVV10": 11.4, "HSE06-D3(BJ)": 11.1, "rev-vdW-DF2": 11.5, "RPBE": null}, "spread_in_decades": 0.4}]}]}, "notes": ["HSE06-D3(BJ)'s values are less sure, since the program warned of the surface before the step, the saddle, the path's end and the surface after the step (dispersion reference change)."], "states": {"about": "All of these are r²SCAN+rVV10's, unless a key names another method. An atom's number is its place in the cell, and a bonded neighbour is any atom within about 1.3 times the sum of the covalent radii, which at a saddle can be a mere contact. Energies count from the surface before the step, with any arriving gas far away. An imaginary wavenumber is from DFT's curvature along a direction that the optimiser's model gave, so its size is a lower limit. Stiff vibrations are the harmonic ones above 1300 cm⁻¹, of the atoms around the reacting bonds alone. Bader's charges are left out where their basins were doubtful, and on a slab with covalent bonds between like atoms, where their signs can mislead. Löwdin's are on another scale, and are too positive by the electrons that their orbitals miss, as their mean shows. Atoms' moments are Hirshfeld's. A slab's gap and edges are those of the whole thin slab at its k-points, surface states and underside included, so they aren't the material's own. Those points omit Γ, so they can overstate even the slab's gap, and serve only to compare states. Where a molecule has no bound empty level, its LUMO is a state of its box. The dipole is the whole cell's, and is positive where its positive end is on top.", "in_order": [{"state": "the surface before the step", "is": "a minimum", "energy_eV": 0.0, "lengths_Å": {"H156–Si7": 4.51, "C147–H156": 1.1, "Si11–C147": 2.9, "Si11–C146": 1.89}, "stiff_vibrations_per_cm": [1341, 1345, 1432, 2932, 2994, 3042], "bonded_neighbours_Å": {"Si7": "Si8 2.32, Si19 2.33, Si23 2.33", "Si11": "C146 1.89, Si23 2.37, Si27 2.37, Si12 2.41", "C146": "H158 1.10, H157 1.10, C147 1.54, Si11 1.89", "C147": "H156 1.10, C152 1.52, C148 1.53, C146 1.54", "H156": "C147 1.10"}, "loewdin_charges_e": {"Si7": 0.22, "Si11": 0.37, "C146": -0.53, "C147": -0.05, "H156": 0.14, "mean of all atoms": 0.04}, "gap_eV": {"r²SCAN+rVV10": 0.64, "HSE06-D3(BJ)": 1.02}, "band_edges_from_the_vacuum_eV": {"r²SCAN+rVV10": {"highest_filled": -5.18, "lowest_empty": -4.54}, "HSE06-D3(BJ)": {"highest_filled": -5.35, "lowest_empty": -4.33}}, "dipole_e_Å": -0.07}, {"state": "the path's start", "is": "a minimum", "energy_eV": 0.08, "lengths_Å": {"H156–Si7": 3.3, "C147–H156": 1.1, "Si11–C147": 2.93, "Si11–C146": 1.9}}, {"state": "the saddle", "is": "a saddle", "energy_eV": 1.25, "lengths_Å": {"H156–Si7": 1.55, "C147–H156": 1.93, "Si11–C147": 3.02, "Si11–C146": 2.0}, "angles_deg": {"C147–H156–Si7": 149}, "imaginary_wavenumber_per_cm": 404, "stiff_vibrations_per_cm": [1353, 1458, 1806, 3018, 3096], "bonded_neighbours_Å": {"Si7": "H156 1.55, Si23 2.33, Si19 2.38, Si8 2.40", "Si11": "C146 2.00, Si23 2.33, Si27 2.37, Si12 2.41", "C146": "H158 1.09, H157 1.09, C147 1.45, Si11 2.00", "C147": "C146 1.45, C148 1.48, C152 1.49", "H156": "Si7 1.55"}, "loewdin_charges_e": {"Si7": 0.15, "Si11": 0.32, "C146": -0.5, "C147": 0.26, "H156": -0.08, "mean of all atoms": 0.04}, "gap_eV": {"r²SCAN+rVV10": 0.51, "HSE06-D3(BJ)": 0.86}, "dipole_e_Å": 0.54}, {"state": "the path's end", "is": "a minimum", "energy_eV": 0.8, "lengths_Å": {"H156–Si7": 1.5, "C147–H156": 3.4, "Si11–C147": 2.62, "Si11–C146": 2.13}, "stiff_vibrations_per_cm": [1357, 1398, 1527, 2117, 3090, 3186], "bonded_neighbours_Å": {"Si7": "H156 1.50, Si19 2.36, Si23 2.37, Si8 2.44", "Si11": "C146 2.13, Si27 2.35, Si23 2.37, Si12 2.40", "C146": "H158 1.09, H157 1.09, C147 1.39, Si11 2.13", "C147": "C146 1.39, C148 1.48, C152 1.48", "H156": "Si7 1.50"}, "loewdin_charges_e": {"Si7": 0.13, "Si11": 0.29, "C146": -0.4, "C147": 0.24, "H156": -0.09, "mean of all atoms": 0.04}, "gap_eV": {"r²SCAN+rVV10": 0.45, "HSE06-D3(BJ)": 0.81}, "dipole_e_Å": 0.46}, {"state": "the surface after the step", "is": "a minimum", "lengths_Å": {"H156–Si7": 1.49}, "stiff_vibrations_per_cm": [2165], "bonded_neighbours_Å": {"Si7": "H156 1.49, Si23 2.36, Si19 2.36, Si8 2.40", "Si11": "Si27 2.34, Si23 2.35, Si12 2.40", "H156": "Si7 1.49"}, "loewdin_charges_e": {"Si7": 0.17, "Si11": 0.04, "H156": -0.04, "mean of all atoms": 0.04}, "moments_muB": {"cell": 0.0, "Si8": 0.59, "Si11": -0.59}, "gap_eV": {"r²SCAN+rVV10": 0.65, "HSE06-D3(BJ)": 1.02}, "band_edges_from_the_vacuum_eV": {"r²SCAN+rVV10": {"highest_filled": -5.29, "lowest_empty": -4.64}, "HSE06-D3(BJ)": {"highest_filled": -5.45, "lowest_empty": -4.43}}, "dipole_e_Å": -0.22}, {"state": "the leaving gas", "is": "a molecule of C₄H₈", "stiff_vibrations_per_cm": [1327, 1445, 1693, 3130, 3209], "bonded_neighbours_Å": {"C146": "H158 1.08, H157 1.08, C147 1.33", "C147": "C146 1.33, C148 1.50, C152 1.50"}, "loewdin_charges_e": {"C146": -0.36, "C147": 0.1, "mean of all atoms": 0.04}, "homo_lumo_gap_eV": {"r²SCAN+rVV10": 5.79, "HSE06-D3(BJ)": 6.18}}]}, "structures": {"about": "Positions in Å of the reacting groups and the atoms that hold them, with the vacuum along +z. The slab is periodic in its plane, so two bonded atoms may be printed a cell apart. The minima and saddles are r²SCAN+rVV10's.", "the path's start": "Si7 8.73 3.81 14.53; Si8 10.94 3.86 15.23; Si11 8.43 7.68 15.05; Si12 10.84 7.69 14.99; Si19 7.80 1.80 13.82; Si23 7.80 5.81 13.75; Si27 7.80 9.56 13.75; C146 7.50 7.71 16.70; C147 7.47 6.40 17.49; C148 8.85 6.04 18.03; H149 8.82 5.10 18.59; H150 9.58 5.92 17.23; H151 9.21 6.82 18.70; C152 6.44 6.48 18.62; H153 6.40 5.54 19.18; H154 6.72 7.27 19.33; H155 5.45 6.70 18.24; H156 7.14 5.60 16.81; H157 7.92 8.51 17.32; H158 6.48 8.02 16.45", "the saddle": "Si7 8.58 3.93 14.87; Si8 10.95 3.90 15.26; Si11 8.46 7.54 14.89; Si12 10.86 7.65 14.95; Si19 7.82 1.89 13.89; Si23 7.84 5.72 13.57; Si27 7.78 9.54 13.80; C146 7.67 7.29 16.71; C147 7.64 5.99 17.34; C148 8.82 5.56 18.13; H149 8.74 4.52 18.46; H150 9.75 5.69 17.57; H151 8.89 6.20 19.02; C152 6.31 5.37 17.58; H153 6.37 4.33 17.90; H154 5.81 5.94 18.38; H155 5.66 5.45 16.71; H156 7.95 4.48 16.17; H157 8.32 7.97 17.26; H158 6.67 7.71 16.59", "the path's end": "Si7 8.52 3.80 14.98; Si8 10.94 3.87 15.33; Si11 8.50 7.72 14.85; Si12 10.91 7.68 14.94; Si19 7.83 1.88 13.79; Si23 7.80 5.72 13.79; Si27 7.79 9.63 13.66; C146 7.75 8.32 16.75; C147 7.60 7.02 17.20; C148 8.71 6.30 17.86; H149 8.35 5.92 18.82; H150 9.00 5.41 17.29; H151 9.58 6.92 18.02; C152 6.29 6.32 17.07; H153 6.41 5.29 16.75; H154 5.84 6.28 18.07; H155 5.60 6.85 16.41; H156 7.84 3.75 16.32; H157 8.59 8.91 17.10; H158 6.85 8.88 16.49"}, "notes_on_the_results": {"doubts": ["A further relaxation, which began with an unpaired electron on each lone dangling bond, lowered the surface after the step by 0.36 eV in r²SCAN+rVV10, and the values use that form. The way to it wasn't calculated, and any other state with two such bonds may be too high by about as much.", "The program warned of the lowest product in HSE06-D3(BJ) (dispersion reference change)."]}, "run_times": ["relaxations with the learned potential PET-MAD and D3(BJ) (158 atoms): 185 s on 8 vCPUs (AMD EPYC).", "r²SCAN+rVV10 relaxation in our DFT code, with the learned potential PET-MAD choosing the steps, 15 runs (146 to 158 atoms): 52 to 615 s each on 16 vCPUs (AMD EPYC, Intel Xeon).", "r²SCAN+rVV10 single point in our DFT code, with a search for lower electronic states, 17 runs (146 to 158 atoms): 120 to 839 s each on 16 vCPUs (AMD EPYC, Intel Xeon).", "search for the step's paths with the learned potential PET-MAD and D3(BJ) (158 atoms): 2,167 s on 16 vCPUs (Intel Xeon).", "r²SCAN+rVV10 search for saddles and their ends in our DFT code, with the learned potential PET-MAD choosing the steps (158 atoms): 1,320 s on 16 vCPUs (AMD EPYC).", "search for the lowest product with the learned potential PET-MAD and D3(BJ) (158 atoms): 324 s on 16 vCPUs (Intel Xeon).", "r²SCAN+rVV10 relaxation of a molecule in our DFT code, with the learned potential PET-MAD choosing the steps (12 atoms): 56 s on 8 vCPUs (Intel Xeon).", "r²SCAN+rVV10 single point of a molecule in our DFT code, with a search for lower electronic states (12 atoms): 92 s on 8 vCPUs (Intel Xeon).", "rev-vdW-DF2 single point in our DFT code, with a search for lower electronic states, 2 runs (146 to 158 atoms): 63 to 267 s each on 16 vCPUs (AMD EPYC, Intel Xeon).", "RPBE single point in our DFT code, with a search for lower electronic states, 2 runs (146 to 158 atoms): 99 to 243 s each on 16 vCPUs (Intel Xeon).", "HSE06-D3(BJ) single point in our DFT code, with a search for lower electronic states (146 atoms): 23 s on one H100.", "rev-vdW-DF2 single point of a molecule in our DFT code, with a search for lower electronic states (12 atoms): 15 s on 8 vCPUs (AMD EPYC).", "RPBE single point of a molecule in our DFT code, with a search for lower electronic states (12 atoms): 9 s on 8 vCPUs (AMD EPYC).", "HSE06-D3(BJ) single point of a molecule in our DFT code, with a search for lower electronic states (12 atoms): 18 s on 8 vCPUs (AMD EPYC).", "HSE06-D3(BJ) single point in our DFT code, with a search for lower electronic states (158 atoms): 1,240 s on 16 vCPUs (Intel Xeon).", "rev-vdW-DF2 single points on 3 structures in our DFT code, with a search for lower electronic states (158 atoms): 223 s on 16 vCPUs (AMD EPYC).", "RPBE single points on 3 structures in our DFT code, with a search for lower electronic states (158 atoms): 271 s on 16 vCPUs (AMD EPYC).", "HSE06-D3(BJ) single points on 3 structures in our DFT code, with a search for lower electronic states (158 atoms): 2,295 s on 16 vCPUs (Intel Xeon).", "r²SCAN+rVV10 force constants by finite differences in our DFT code, 4 runs (146 to 158 atoms): 1,554 to 2,419 s each on 16 vCPUs (AMD EPYC, Intel Xeon, Intel Xeon 6975P-C).", "r²SCAN+rVV10 force constants by finite differences in our DFT code (12 atoms): 102 s on 8 vCPUs (AMD EPYC)."]}